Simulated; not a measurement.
{"formula": "Hg2CdSe3", "space_group": "Cc", "property": "phonon spectrum", "method": {"name": "harmonic phonons by finite displacements in r²SCAN+rVV10", "program": "The DFT code for the forces and phonopy 4.13 for the interpolation, with our own scripts for the force constants and sums", "known_error": "In our tests on crystals that r²SCAN makes metals without moments, the entropy at 298 K was typically 2% from the measured one and at worst 13% too low (13 crystals), the highest optical frequency at Γ, without any longitudinal shift, typically 4% and at worst 14% (14), and the zone's boundary wasn't tested."}, "notes": ["The force constants are from frozen waves at 6 distinct wavevectors, on a superlattice that is at least 15 Å across. The softest waves were calculated again with more k-points. One further wave was calculated apart, and the interpolation doesn't use it.", "The electrons are smeared by 0.15 eV, which weakens any anomaly that comes from the Fermi surface.", "The sums over the modes are given whether or not the crystal survives to each temperature, and leave out anharmonicity, thermal expansion and the electrons' part.", "The k-points can move a metal's low modes far: in our tests a denser mesh raised one by half in one metal, and made a large imaginary one real in another.", "An instability that the Fermi surface causes between the calculated wavevectors could be missed, as could a weak one to a uniform strain.", "The Debye temperature is that of a Debye spectrum with the same mean frequency, and can lie far from the usual one, which rests on the sound waves.", "Wavevectors q are in the reciprocal axes of the conventional cell. After ≡ comes the shortest equivalent one.", "The values leave out spin–orbit coupling."], "caution": "Some of these results are doubtful; see the notes after them.", "structure": {"cell": {"a": 7.507, "b": 13.003, "c": 7.514, "beta": 109.53}, "sites": [["Hg", "4a", 0.001, 0.0832, 0.0008], ["Hg", "4a", 0, 0.2505, 0.5], ["Cd", "4a", 0.5001, 0.0833, 0.4993], ["Se", "4a", 0.3737, 0.4163, 0.1246], ["Se", "4a", 0.377, 0.082, 0.1266], ["Se", "4a", 0.3762, 0.249, 0.6243]], "relaxed_in": "r²SCAN+rVV10", "starting_structure": "a calculated one from the Alexandria database"}, "values": {"has_imaginary_modes": false, "highest_frequency_cm-1": 191, "optical_frequencies_at_gamma_cm-1": [17, 18, 19, 22, 26, 28, 33, 35, 39, 42, 92, 97, 97, 101, 108, 136, 139, 139, 153, 155, 162, 164, 164, 166, 169, 169, 174, 178, 183, 186, 187, 189, 189], "frequencies_at_zone_boundary_cm-1": {"q = (1/2, 1/2, 1/2)": [13, 15, 18, 18, 21, 22, 26, 29, 31, 34, 38, 38, 76, 82, 90, 95, 102, 111, 148, 151, 154, 156, 158, 159, 162, 167, 168, 171, 172, 175, 177, 180, 185, 185, 188, 188], "q = (1, 0, 0) ≡ (0, 1, 0)": [14, 14, 17, 18, 20, 21, 23, 25, 34, 34, 39, 42, 68, 73, 95, 100, 100, 114, 142, 145, 150, 156, 159, 163, 164, 165, 168, 169, 173, 173, 180, 183, 185, 186, 188, 189], "q = (0, 0, 1/2)": [18, 18, 18, 18, 19, 19, 30, 30, 34, 34, 39, 39, 72, 72, 97, 97, 103, 103, 147, 147, 149, 149, 161, 161, 166, 166, 168, 168, 170, 170, 184, 184, 187, 187, 190, 190], "q = (1, 0, 1/2) ≡ (0, 1, 1/2)": [19, 19, 21, 21, 24, 24, 30, 30, 34, 34, 41, 41, 81, 81, 92, 92, 100, 100, 154, 154, 156, 156, 161, 161, 164, 164, 167, 167, 175, 175, 179, 179, 184, 184, 188, 188], "q = (1/2, 1/2, 0)": [19, 20, 20, 20, 22, 26, 28, 32, 33, 36, 41, 44, 68, 79, 93, 96, 100, 106, 142, 151, 156, 158, 160, 162, 164, 165, 167, 170, 170, 174, 182, 184, 184, 185, 189, 190]}, "dispersion_cm-1": {"(ζ, 0, 0)": {"ζ = 0": [0, 0, 0, 17, 18, 19, 22, 26, 28, 33, 35, 39, 42, 92, 97, 97, 101, 108, 136, 139, 139, 153, 155, 162, 164, 164, 166, 169, 169, 174, 178, 183, 186, 187, 189, 189], "ζ = 1/2*": [16, 18, 18, 20, 24, 26, 29, 31, 35, 37, 42, 43, 66, 86, 88, 94, 100, 106, 143, 146, 158, 159, 162, 162, 163, 165, 168, 168, 171, 174, 180, 181, 187, 187, 190, 190], "ζ = 1": [14, 14, 17, 18, 20, 21, 23, 25, 34, 34, 39, 42, 68, 73, 95, 100, 100, 114, 142, 145, 150, 156, 159, 163, 164, 165, 168, 169, 173, 173, 180, 183, 185, 186, 188, 189]}, "(0, ζ, 0)": {"ζ = 0": [0, 0, 0, 17, 18, 19, 22, 26, 28, 33, 35, 39, 42, 92, 97, 97, 101, 108, 136, 139, 139, 153, 155, 162, 164, 164, 166, 169, 169, 174, 178, 183, 186, 187, 189, 189], "ζ = 1/2": [11, 16, 18, 18, 21, 24, 26, 28, 31, 34, 36, 43, 43, 87, 94, 97, 101, 111, 139, 143, 153, 158, 160, 161, 164, 166, 168, 169, 171, 178, 179, 183, 186, 186, 188, 188], "ζ = 1": [14, 14, 17, 18, 20, 21, 23, 25, 34, 34, 39, 42, 68, 73, 95, 100, 100, 114, 142, 145, 150, 156, 159, 163, 164, 165, 168, 169, 173, 173, 180, 183, 185, 186, 188, 189]}, "(0, 0, ζ)": {"ζ = 0": [0, 0, 0, 17, 18, 19, 22, 26, 28, 33, 35, 39, 42, 92, 97, 97, 101, 108, 136, 139, 139, 153, 155, 162, 164, 164, 166, 169, 169, 174, 178, 183, 186, 187, 189, 189], "ζ = 1/4*": [11, 12, 15, 18, 20, 21, 27, 28, 34, 36, 38, 40, 44, 88, 97, 97, 102, 105, 142, 142, 150, 152, 154, 162, 164, 165, 166, 168, 168, 173, 179, 186, 187, 187, 189, 190], "ζ = 1/2": [18, 18, 18, 18, 19, 19, 30, 30, 34, 34, 39, 39, 72, 72, 97, 97, 103, 103, 147, 147, 149, 149, 161, 161, 166, 166, 168, 168, 170, 170, 184, 184, 187, 187, 190, 190]}}, "density_of_states": {"bin_width_cm-1": 10, "percent_of_modes": [1, 8, 12, 10, 3, 0, 1, 1, 3, 6, 5, 0, 0, 0, 4, 9, 14, 8, 14, 0]}, "mean_frequency_cm-1": 108, "mean_frequency_by_element_cm-1": {"Hg": 57, "Cd": 97, "Se": 146}, "debye_temperature_of_the_mean_frequency_K": 208, "widest_gap_cm-1": 22, "branch_groups": [{"branches": 18, "range_cm-1": [0, 114], "kinetic_energy_percent": {"Hg": 59, "Cd": 23, "Se": 18}}, {"branches": 18, "range_cm-1": [136, 191], "kinetic_energy_percent": {"Se": 82, "Cd": 10}}], "zero_point_energy_meV_per_atom": 20.1, "vibrational_free_energy_meV_per_atom": {"50 K": 17, "100 K": 7, "200 K": -27, "298 K": -73, "600 K": -257, "1000 K": -561}, "vibrational_entropy_J_per_K_mol_atoms": {"50 K": 13.4, "100 K": 24.7, "200 K": 39.8, "298 K": 49.3, "600 K": 66.5, "1000 K": 79.1}, "isochoric_heat_capacity_J_per_K_mol_atoms": {"50 K": 12.7, "100 K": 19.6, "200 K": 23.3, "298 K": 24.2, "600 K": 24.8, "1000 K": 24.9}, "isochoric_specific_heat_at_298_K_J_per_g_K": 0.193, "mean_on_site_force_constant_N_per_m": {"Hg": 66, "Cd": 86, "Se": 112}, "rms_displacement_along_one_axis_at_298_K_Å": null, "rms_displacement_along_one_axis_at_0_K_Å": null, "rms_displacement_by_axis_at_298_K_Å": null}, "ground_state": {"method": "r²SCAN+rVV10", "program": "dft", "energy_above_hull_meV_per_atom": 20, "magnetic_order": "none"}, "notes_on_the_results": {"notes": ["No mode is imaginary at the wavevectors that were calculated. Between them the interpolation dips to 8i cm⁻¹ in a few modes, which is probably its own error. Calculated directly at q = (1/4, 1/4, 1/4), where it gave 7i, the lowest mode is 19 cm⁻¹. At its other dips, calculated directly, the lowest mode is 11 cm⁻¹ at q = (0, 1/2, 0). The interpolation dips at q = (2/5, 0, −3/5) and q = (1/6, 1/6, −1/6) too, where there is no direct result.", "The zone's boundary is listed only where a wave doubles the cell. The softest mode there has 83% of its kinetic energy on Hg and 15% on Se. Hg moves furthest.", "The displacements are unsettled and may be far off, and the sums at 50 to 200 K are less sure than the rest, since they rest on the longest waves, which the interpolation makes too soft.", "It's calculated as a metal, without LO–TO splitting, so if the real crystal has a gap, the top of each band of modes may be too low.", "The dispersion's lines are in the reciprocal axes of the conventional cell, and run from Γ up to the wave that doubles the primitive cell. A point with * is interpolated, which is least sure for the lowest branches, and can make a real mode imaginary. Here the interpolation may well make the lowest modes too soft.", "The remaining notes are on the crystal's structure and ground state.", "The ground state's bands, in r²SCAN+rVV10, touch or overlap only slightly, and that functional can close a real gap."]}, "run_times": {"this_property": ["r²SCAN+rVV10 single point, 274 runs: from 30 s (12 atoms, 192 k-points) to 5.7 min (48 atoms, 48 k-points) on 16 vCPUs, summing to 11 h.", "phonopy, phonon spectrum and thermal properties from given force constants (12 atoms): 3 s on 4 vCPUs (AMD EPYC).", "phonopy, phonon density of states from given force constants (12 atoms): 2 s on 4 vCPUs (AMD EPYC).", "phonopy, phonon dispersion from given force constants (12 atoms): 2 s on 4 vCPUs (AMD EPYC).", "Together these used 176 vCPU-hours."]}}